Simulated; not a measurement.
{"formula": "Zr2RhAu3", "space_group": "P4mm", "property": "relaxed structure and formation energy", "method": {"name": "r²SCAN", "program": "our DFT code", "known_error": "On alloys and other crystals with few anions or none in our tests, it missed measured formation enthalpies by 0.05 eV per atom and volumes by 1.5% on average. Its competing phases and elements may have used any of our builds. Put on one zero, their energies agreed within 0.13 meV per atom in nine of ten, but about one magnetic run in fifty ended in another state."}, "notes": ["A learned potential took the relaxation's first steps, and DFT finished it. No distortion of lower symmetry was looked for, except any that an order of spins or orbitals brings, so the crystal may be unstable against one.", "The values with spin–orbit coupling rest on a further run, with no atom moved. All the others leave it out. In our tests on six compounds, our DFT code and VASP differed by 0.01 eV per atom on average in the coupling's effect on the formation energy.", "The hull is built from a list of measured and predicted phases of these elements, in the same method. Most of those were relaxed by a learned potential and then loosely by DFT, which in a few left the potential's cell as it was.", "In our tests the cohesive energies of 22 transition metals missed by 0.4 eV per atom on average, and a compound carries its elements' errors in proportion.", "The states at the Fermi level are averaged over about 0.1 eV.", "A label such as Zr1 counts that element's sites, in the structure's order.", "The formation energy is relative to ω-Zr (lower in r²SCAN than its usual form), fcc Rh and fcc Au.", "Our list of phases has no other structure of this formula, so none was compared."], "structure": {"cell": {"a": 3.535, "c": 8.709}, "sites": [["Zr", "1a", 0, 0, 0], ["Zr", "1b", 0.5, 0.5, 0.4815], ["Rh", "1a", 0, 0, 0.3306], ["Au", "1a", 0, 0, 0.658], ["Au", "1b", 0.5, 0.5, 0.1597], ["Au", "1b", 0.5, 0.5, 0.8283]], "relaxed_in": "r²SCAN", "before_relaxation": {"source": "a calculated one from the Open Quantum Materials Database", "space_group": "P4mm", "cell": {"a": 3.54, "c": 8.779}, "sites": [["Zr", "1a", 0, 0, 0], ["Zr", "1b", 0.5, 0.5, 0.4811], ["Rh", "1a", 0, 0, 0.3314], ["Au", "1a", 0, 0, 0.6575], ["Au", "1b", 0.5, 0.5, 0.1595], ["Au", "1b", 0.5, 0.5, 0.8293]]}}, "values": {"formation_energy_eV_per_atom": -0.711, "energy_above_hull_meV_per_atom": 0, "cohesive_energy_eV_per_atom": 5.23, "band_gap_eV": 0.0, "states_at_fermi_level_per_eV_per_atom": 0.52, "unenhanced_sommerfeld_coefficient_mJ_per_K2_per_mol_of_atoms": 1.23, "density_g_per_cm3": 13.37, "volume_Å3_per_atom": 18.14, "magnetic_order": "none", "formation_energy_with_spin_orbit_eV_per_atom": -0.736, "band_gap_with_spin_orbit_eV": 0.0, "states_at_fermi_level_with_spin_orbit_per_eV_per_atom": 0.52, "dimensions_of_bonding": 3, "is_polar": true, "nearest_neighbours_Å": {"Zr–Au": 2.8, "Zr–Rh": 2.82, "Rh–Au": 2.85, "Au–Au": 2.89}, "neighbours": {"Zr1": "9 Au (4 at 2.86, 4 at 2.91 and 1 at 2.98 Å), 1 Rh at 2.88 Å and 4 Zr at 3.54 Å", "Zr2": "6 Au (1 at 2.80, 4 at 2.93 and 1 at 3.02 Å), 4 Rh at 2.82 Å and 4 Zr at 3.54 Å", "Rh": "5 Zr (4 at 2.82 and 1 at 2.88 Å) and 5 Au (1 at 2.85 and 4 at 2.91 Å)", "Au1": "1 Rh at 2.85 Å, 4 Au at 2.91 Å and 5 Zr (4 at 2.93 and 1 at 2.98 Å)", "Au2": "5 Zr (1 at 2.80 and 4 at 2.86 Å), 1 Au at 2.89 Å and 4 Rh at 2.91 Å", "Au3": "5 Au (1 at 2.89 and 4 at 2.91 Å) and 5 Zr (4 at 2.91 and 1 at 3.02 Å)"}, "shortest_distances_of_other_pairs_Å": {"Rh–Rh": 3.54}, "lowest_mixture_of_other_formulas": [{"formula": "ZrAu2", "space_group": "I4/mmm", "share_of_atoms": 0.667, "formation_energy_eV_per_atom": -0.637, "structure_is_from": "the Materials Project"}, {"formula": "Zr2Rh3Au", "space_group": "P-3m1", "share_of_atoms": 0.333, "formation_energy_eV_per_atom": -0.814, "structure_is_by_analogy": true}], "energy_above_that_mixture_meV_per_atom": -15}, "notes_on_the_results": {"notes": ["The relaxed crystal is itself among the listed phases, one from OQMD.", "No lower state came from starting with parallel or opposed spins."]}, "run_times": {"relaxation_and_ground_state": ["The learned potential PET-MAD, first guess at the structure, which DFT may not use (6 atoms): 14 s on 4 vCPUs (AMD EPYC).", "Our DFT code, r²SCAN single point, 12 runs: from 7 s (6 atoms, 294 k-points, light settings) to 49 s (12 atoms, 144 k-points, spin-polarised, light settings) on 4 vCPUs (AMD EPYC), summing to 4.0 min.", "Our DFT code, r²SCAN relaxation (6 atoms, 384 k-points, 5 steps): 20 s on 4 vCPUs (AMD EPYC).", "Our DFT code, r²SCAN single point with band energies (6 atoms, 384 k-points, bands at 205 k-points): 19 s on 4 vCPUs (AMD EPYC).", "Our DFT code, r²SCAN single point with density of states (6 atoms, 216 k-points, 1,728-point k-mesh for the density of states): 24 s on 4 vCPUs (AMD EPYC).", "Our DFT code, r²SCAN+SOC single point with density of states (6 atoms, 216 k-points, 1,728-point k-mesh for the density of states): 18 s on 16 vCPUs (AMD EPYC).", "Together these used 26 vCPU-minutes."]}}